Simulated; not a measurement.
{"step": "CCCHCHCHCO* → CCHCHCHCC* + O*", "face": "Cu(111)", "about": "Part of a network of reactions for the thermal atomic layer deposition of Cu on itself. The slab was cut from the crystal at rev-vdW-DF2's lattice (a = 3.608 Å), and is 6.2 Å thick, with its lowest 50% of atoms held. In rev-vdW-DF2's tests of this slab with Cl, CO and an adatom, a finer k-mesh than the energies' moved an energy of adsorption by up to 0.02 eV (1.4%), a wider cell (where the site was the same) by 0.03 eV (2.2%), and more held layers by 0.04 eV (3.0%), where the percentages are of those energies' mean size.", "method": "Plane-wave PAW DFT in our DFT code. rev-vdW-DF2 made the structures and vibrations, from starts that learned potentials proposed, and r²SCAN+rVV10, optB88-vdW and RPBE are single points on those structures. optB88-vdW is close kin to rev-vdW-DF2, so their agreement shows little, and RPBE has no dispersion, so it binds large fragments too weakly. A star marks what is adsorbed. Each fragment is alone in its cell on a clean face, where a film that grows is crowded and rough. Energies are electronic, with no zero-point energy unless they say so. The slab is Cu64, with its lowest 32 atoms held, in a cell of 0.90 nm² by 25 Å, with a dipole correction. Its k-mesh is 2×2 shifted for structures and 4×4 shifted for energies, which are extrapolated from a Gaussian smearing of 0.2 eV. Each energy had a search for lower electronic states. rev-vdW-DF2's also tested for a magnet, and the other methods have spin only where it found one. Wavenumbers are with the slab held still, so by the reduced mass the stretch of a bond to one of its atoms is too low, by up to about half where that atom is much the lighter. Reactants and products are each at their lowest found, and apart, from runs that aren't among those timed here. Atoms count as bonded within 1.22 times the sum of their covalent radii plus 0.1 Å, and hollows of different stacking aren't told apart.", "search": "The learned potential PET-MAD began 18 scans and 40 guesses with the bonds half made, and refined the lowest, which it also tried at 24 other places. Another learned potential climbed from 32 copies of the lowest tops. DFT tried 4 of the lowest paths, and a lower one may exist. Moves between sites and conformers are taken to be faster than the step. One calculator jumped between all these structures, which is the likely cause of any warning on its trajectory's energy.", "known_errors": ["Against 15 barriers of small molecules on Ru, Rh, Ir and NiAl, derived from measurements (three are those of functionals that match molecular beams, one of them RPBE), the mean absolute error was 0.41 eV (46% of the mean size) in rev-vdW-DF2, 0.50 (55%) in r²SCAN+rVV10, 0.35 (39%) in optB88-vdW and 0.16 (18%) in RPBE. On average rev-vdW-DF2 put the 7 from the gas 0.56 eV (77%) too low, the 5 splittings on the surface 0.29 eV (31%) too low and the 3 recombinations 0.28 eV (22%) too high. In rev-vdW-DF2, 29 differences between them of over 0.2 eV (0.87 on average) were 58% off, and 86% had the right sign. So rev-vdW-DF2 missed our pass mark (0.2 eV and 25%, with differences under 50% off and 85% right in sign). RPBE met it. Trends between faces are barely tested. No measured case had a halogen, a precursor or a large ligand, or was on Mo or a silicide.", "A random 162 steps were searched again on PET-MAD alone, about three times as hard and from another seed. In rev-vdW-DF2 its top was over 0.1 eV lower (about 14% of a typical barrier) in 24, and that much higher in 11. Only 10 of the lower ones were converged saddles that lead to the products, and those were at most 0.5 eV lower.", "As a test of the program alone, VASP made r²SCAN+rVV10 single points on the same structures for 1099 steps of smaller fragments without spin. Its barriers differed from our DFT code's by a mean 0.004 eV (0.6% of their mean size), and by at most 0.03."], "outcome": "The top is a saddle that was converged on DFT's forces, with a negative curvature along its mode. DFT relaxations from its two sides gave the structures before and after it. Those could stop at 0.05 eV/Å, so either may be a shelf and no true minimum.", "top_above_the_reactants_eV": {"rev-vdW-DF2": 1.17, "r²SCAN+rVV10": 0.84, "optB88-vdW": 1.23, "RPBE": 1.91, "range": "1.07 eV, 83% of their mean size (0.39 eV without RPBE)"}, "reaction_energy_eV": {"rev-vdW-DF2": 0.29, "r²SCAN+rVV10": -0.18, "optB88-vdW": 0.35, "RPBE": 1.02, "range": "1.20 eV, 261% of their mean size (0.53 eV without RPBE)", "signs": "differ"}, "rates": {"about": "By transition-state theory, at kT/h over the highest in free energy of the top and the two sides, with no tunnelling, diffusion or count of equivalent paths. Where two fragments meet, a constant is per site, and is to be multiplied by both coverages. The adsorbate's atoms vibrate harmonically on a rigid slab, with imaginary modes and those under 50 cm⁻¹ raised to that, which understates the entropy of what is loosely bound.", "°C": [200, 300, 400], "forward": {"rev-vdW-DF2_zero_point_change_to_the_top_eV": -0.05, "rev-vdW-DF2_prefactor_over_the_top_at_300_°C_per_s": "5.5e+10", "log10_rate_constant_per_s": {"rev-vdW-DF2": [-1.2, 0.9, 2.3], "r²SCAN+rVV10": [2.4, 3.8, 4.8], "optB88-vdW": [-1.8, 0.4, 1.9], "RPBE": [-9.0, -5.6, -3.1], "range": [11.4, 9.4, 7.9], "range_without_RPBE": [4.2, 3.4, 2.9]}}, "backward": {"rev-vdW-DF2_zero_point_change_to_the_top_eV": -0.02, "rev-vdW-DF2_prefactor_over_the_top_at_300_°C_per_s": "6.9e+12", "log10_rate_constant_per_s": {"rev-vdW-DF2": [3.5, 5.2, 6.4], "r²SCAN+rVV10": [2.1, 4.0, 5.4], "optB88-vdW": [3.6, 5.3, 6.4], "RPBE": [3.5, 5.2, 6.3], "range": [1.5, 1.3, 1.0], "range_without_RPBE": [1.5, 1.3, 1.0]}}}, "in_rev-vdW-DF2": {"apart": {"CCCHCHCHCO*": "C to 3 Cu", "CCHCHCHCC*": "C to 3 Cu (×2); C to 1 Cu", "O*": "O to 3 Cu"}, "along_the_path": {"before": {"eV_against_the_top_on_the_structures_mesh": -1.02, "parting_C9–O10_Å": 1.28, "bonded": "C to 3 Cu; C to 1 Cu (×2); O to 1 Cu"}, "top": {"eV_against_the_top_on_the_structures_mesh": 0.0, "parting_C9–O10_Å": 1.99, "bonded": "C to 3 Cu (×2); C to 1 Cu; O to 3 Cu"}, "after": {"eV_against_the_top_on_the_structures_mesh": -0.37, "parting_C9–O10_Å": 2.75, "bonded": "C to 3 Cu (×2); C to 1 Cu; O to 3 Cu"}}, "at_the_top": {"bonds_to_the_slab_Å": {"C1–Cu(s)": [1.94, 1.97, 2.07], "C2–Cu(s)": [2.18], "C9–Cu(s)": [1.98, 1.99, 2.11], "O10–Cu(s)": [1.91, 1.99, 1.99]}, "own_bonds_Å": {"C1–C2": 1.28, "C2–C3": 1.38, "C3–C5": 1.38, "C5–C7": 1.42, "C7–C9": 1.38}, "bader_charge_e": -1.59, "bader_charges_e": {"C1": -0.34, "C2": -0.33, "C3": 0.06, "C5": 0.02, "C7": 0.02, "C9": -0.32, "O10": -0.89}, "work_function_eV": {"clean": 5.02, "with_it": 4.24}, "d_band_centre_of_the_bonded_atoms_when_clean_eV": -2.44, "largest_move_of_a_slab_atom_Å": 0.47, "wavenumbers_cm-1": "342i 70 128 152 222 264 289 301 312 345 362 384 436 493 534 708 783 823 929 943 1055 1188 1195 1375 1402 1506 1816 3043 3049 3086", "structure_Å": "C1 0.00 0.00 1.39; C2 0.58 -0.64 2.34; C3 0.96 -1.21 3.54; H4 0.25 -1.14 4.37; C5 2.19 -1.79 3.77; H6 2.40 -2.14 4.78; C7 3.27 -1.90 2.85; H8 4.24 -2.16 3.28; C9 3.24 -1.72 1.49; O10 5.21 -1.68 1.23; Cu(s) 1.62 -0.88 0.43; Cu(s) 0.19 1.40 0.06; Cu(s) -1.12 -0.85 0.01; Cu(s) 2.76 -3.08 0.10; Cu(s) 4.02 -0.65 0.02; Cu(s) 5.32 -3.15 0.02; Cu(s) 6.58 -0.80 0.08"}}, "run_times": ["a search for a fragment's poses with the learned potential PET-MAD (74 atoms): 533 s on 16 vCPUs (AMD EPYC).", "a search for a step's saddles with the learned potential PET-MAD (74 atoms): 738 s on 16 vCPUs (AMD EPYC).", "rev-vdW-DF2 search for a saddle and its ends in our DFT code, with the learned potential PET-MAD choosing the steps, 2 runs (74 atoms): 458 to 1,305 s each on 16 vCPUs (AMD EPYC, Intel Xeon).", "rev-vdW-DF2 relaxation of a slab in our DFT code (64 atoms): 33 s on 16 vCPUs (AMD EPYC).", "rev-vdW-DF2 single point on a slab in our DFT code, with a search for lower electronic states, 3 runs (64 to 74 atoms): 22 to 498 s each on 16 vCPUs (AMD EPYC).", "r²SCAN+rVV10 single point on a slab in our DFT code, with a search for lower electronic states, 2 runs (64 to 74 atoms): 210 to 238 s each on 16 vCPUs (AMD EPYC).", "optB88-vdW single point on a slab in our DFT code, with a search for lower electronic states, 2 runs (64 to 74 atoms): 73 to 135 s each on 16 vCPUs (AMD EPYC, Intel Xeon).", "RPBE single point on a slab in our DFT code, with a search for lower electronic states, 2 runs (64 to 74 atoms): 50 to 74 s each on 16 vCPUs (AMD EPYC, Intel Xeon).", "searches for saddles and their ends with a learned potential, and not DFT (74 atoms): 14 s on one shared H100.", "rev-vdW-DF2 force constants of an adsorbate by finite differences in our DFT code, 2 runs (74 atoms): 390 to 1,250 s each on 16 vCPUs (AMD EPYC, Intel Xeon)."]}